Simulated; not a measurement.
{"formula": "CaCu2F11", "space_group": "I4/mcm", "property": "lattice thermal conductivity", "of": {"temperature_K": 300}, "method": {"name": "harmonic phonons by finite displacements in r²SCAN", "program": "Our DFT code for the forces and phonopy 4.13 for the interpolation, with our own scripts for the force constants and sums", "known_error": "In our tests of r²SCAN, 11 of 136 crystals with a measured structure had an imaginary mode, and in 7 crystals whose lowest mode was at 20i to 73i cm⁻¹, VASP's lay within 9 cm⁻¹ of it."}, "notes": ["Wavevectors q are in the reciprocal axes of the conventional cell.", "The remaining notes are on the crystal's structure and ground state.", "DFT overbinds the F₃⁻ ion. In our test of the free ion, F⁻ and F₂ bind by 1.03 eV in CCSD(T), but by 1.76 in r²SCAN and 1.24 in HSE06. So a crystal that holds it can seem more stable than it is, by about that difference for each ion. In our tests on three salts of Br₃⁻ and I₃⁻, which are measured from the solid halogens, r²SCAN and HSE06 differed by under 0.1 eV, against 0.6 to 0.7 for those of F₃⁻.", "r²SCAN can choose the wrong magnetic order, or give one to a crystal that really has none."], "caution": "The crystal's structure or ground state is in some doubt; see the notes after the results.", "structure": {"cell": {"a": 8.766, "c": 9.86}, "sites": [["Ca", "4a", 0, 0, 0.25], ["Cu", "8h", 0.2009, 0.7009, 0], ["F", "4d", 0, 0.5, 0], ["F", "8h", 0.3546, 0.8546, 0], ["F", "32m", 0.0939, 0.2072, 0.3744]], "relaxed_in": "r²SCAN", "starting_structure": "a calculated one from the Alexandria database"}, "values": {"conductivity_W_per_m_K": null}, "ground_state": {"method": "r²SCAN", "program": "our DFT code", "energy_above_hull_meV_per_atom": 132, "magnetic_order": "antiferromagnetic"}, "notes_on_the_results": {"notes": ["No conductivity was calculated, since the Boltzmann equation needs every phonon to be real.", "There are imaginary modes at 4 of the 4 wavevectors that were calculated. The lowest calculated mode is 233i cm⁻¹ at q = (1/2, 1/2, 0). It has 99% of its kinetic energy on F, and moves the atoms mostly perpendicular to c. F moves furthest. So the crystal would distort at 0 K, unless zero-point motion prevents it. Heat can make such a structure stable, which harmonic phonons can't show.", "The remaining notes are on the crystal's structure and ground state.", "Without a U, the gap in r²SCAN of a compound with moments on an open d shell can be several times too narrow."]}, "run_times": {"this_property": ["Our DFT code, r²SCAN single point, 56 runs (spin-polarised): from 69 s (28 atoms, 6×6×6 k-mesh) to 8.4 min (56 atoms, 108 k-points) on 16 vCPUs, summing to 4.4 h.", "Our DFT code, PBEsol+U single point (28 atoms, 3×3×3 k-mesh, spin-polarised): 11 s on 4 vCPUs (AMD EPYC).", "Our DFT code, PBEsol+U relaxation, 2 runs (28 atoms, spin-polarised): 37 s (6×6×6 k-mesh, 2 steps) and 50 s (5×5×5 k-mesh, 11 steps) on 16 vCPUs.", "Our DFT code, PBEsol+U single point with band energies, 2 runs (28 atoms, 6×6×6 k-mesh, spin-polarised): 26 s (bands at 6 k-points) and 38 s (bands at 59 k-points) on 16 vCPUs (Intel Xeon).", "phonopy, phonon spectrum and thermal properties from given force constants (28 atoms): 3 s on 4 vCPUs (AMD EPYC).", "phonopy, phonon density of states from given force constants (28 atoms): 2 s on 4 vCPUs (AMD EPYC).", "Together these used 71 vCPU-hours."]}}